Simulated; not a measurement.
{"series": "Core levels of the products of the adsorption of the compounds MF3 on TiN(111), with a full layer of NH in the places of the next N", "what_changes": "the central atom M", "about": "These values are gathered from the members' own records, and the series may have further members that aren't given here. A pair of members is compared in the methods that have both. The methods disagree on it if two put it in opposite orders, each by more than any stated margin, and it's otherwise too close to tell if one is within that margin. Signs are counted likewise. A percentage is null where the mean size is within the margin. Agreement between methods doesn't show that they're right.", "quantities": [{"quantity": "F 1s binding energy from the Fermi level, in eV", "methods_and_checks": ["Plane-wave PAW DFT in VASP 6.6.1, as the difference of total energies with and without a core hole, corrected on a surface for the hole's periodic images. Each functional takes the same structure, which r²SCAN+rVV10 in our DFT code relaxed, mostly from a learned potential's proposal. Each element's binding energies are tied to one measured line, so the functionals' agreement on their size shows little, and it's their changes between members that test them. The runs have a frozen core, and on our test molecules r²SCAN's 2p shifts of Al, Si, P and S were on average 6 to 7% larger than all-electron PySCF's, by up to 0.6 eV, and some metals' were off by as large a share or more. A small shift whose initial- and final-state parts nearly cancel can be off by a larger one. A member with unlike atoms of an element gives the sort that its note names. Unless the quantity names an element, that atom can be of another element from one member to the next, as the one that binds comes first. Outside metals each face has its own zero, its vacuum level, so a change of binding energy between faces includes that of their potentials, and spectra wouldn't show it as it stands. Members can differ in their site and coverage, and their own records have the known errors."], "members": [{"member": "NF3", "note": "1s of F, bonded to Ti of the surface; its sort is unchecked against measurements", "r²SCAN": 685.06, "RPBE": 684.91, "PBEsol": 684.95}, {"member": "ClF3", "note": "1s of F, bonded to Ti of the surface; its sort is unchecked against measurements", "r²SCAN": 684.18, "RPBE": 684.05, "PBEsol": 684.12}], "agreement": {"margin": 0.1, "all methods": {"on_each_member's_sign": {"agree": 2, "disagree": 0}, "on_each_pair's_order": {"agree": 1, "disagree": 0}}, "RPBE against r²SCAN": {"on_each_member's_sign": {"agree": 2, "disagree": 0}, "on_each_pair's_order": {"agree": 1, "disagree": 0}, "mean_difference": -0.14, "mean_absolute_difference_as_percent_of_the_mean_size": 0.0, "mean_absolute_difference_in_changes_between_members_as_percent_of_their_mean_size": 2.3}, "PBEsol against r²SCAN": {"on_each_member's_sign": {"agree": 2, "disagree": 0}, "on_each_pair's_order": {"agree": 1, "disagree": 0}, "mean_difference": -0.085, "mean_absolute_difference_as_percent_of_the_mean_size": 0.0, "mean_absolute_difference_in_changes_between_members_as_percent_of_their_mean_size": 5.7}}}, {"quantity": "shift of the named atom's line from the free molecule's, in eV", "methods_and_checks": ["Plane-wave PAW DFT in VASP 6.6.1, as the difference of total energies with and without a core hole, corrected on a surface for the hole's periodic images. Each functional takes the same structure, which r²SCAN+rVV10 in our DFT code relaxed, mostly from a learned potential's proposal. Each element's binding energies are tied to one measured line, so the functionals' agreement on their size shows little, and it's their changes between members that test them. The runs have a frozen core, and on our test molecules r²SCAN's 2p shifts of Al, Si, P and S were on average 6 to 7% larger than all-electron PySCF's, by up to 0.6 eV, and some metals' were off by as large a share or more. A small shift whose initial- and final-state parts nearly cancel can be off by a larger one. A member with unlike atoms of an element gives the sort that its note names. Unless the quantity names an element, that atom can be of another element from one member to the next, as the one that binds comes first. Outside metals each face has its own zero, its vacuum level, so a change of binding energy between faces includes that of their potentials, and spectra wouldn't show it as it stands. Members can differ in their site and coverage, and their own records have the known errors."], "members": [{"member": "NF3", "note": "1s of F, bonded to Ti of the surface; counted from free NF3's F bonded to N; its sort is unchecked against measurements", "r²SCAN": -7.3, "RPBE": -7.29, "PBEsol": -7.28}, {"member": "ClF3", "note": "1s of F, bonded to Ti of the surface; counted from free ClF3's F bonded to Cl (the mean of 3 such atoms, at 693.16 eV in r²SCAN, which lie from 692.35 to 694.77); its sort is unchecked against measurements", "r²SCAN": -6.55, "RPBE": -6.55, "PBEsol": -6.51}], "agreement": {"margin": 0.1, "all methods": {"on_each_member's_sign": {"agree": 2, "disagree": 0}, "on_each_pair's_order": {"agree": 1, "disagree": 0}}, "RPBE against r²SCAN": {"on_each_member's_sign": {"agree": 2, "disagree": 0}, "on_each_pair's_order": {"agree": 1, "disagree": 0}, "mean_difference": 0.005, "mean_absolute_difference_as_percent_of_the_mean_size": 0.1, "mean_absolute_difference_in_changes_between_members_as_percent_of_their_mean_size": 1.3}, "PBEsol against r²SCAN": {"on_each_member's_sign": {"agree": 2, "disagree": 0}, "on_each_pair's_order": {"agree": 1, "disagree": 0}, "mean_difference": 0.03, "mean_absolute_difference_as_percent_of_the_mean_size": 0.4, "mean_absolute_difference_in_changes_between_members_as_percent_of_their_mean_size": 2.7}}}, {"quantity": "shift from the substrate's own line, of a surface atom that the species has changed, in eV", "methods_and_checks": ["Plane-wave PAW DFT in VASP 6.6.1, as the difference of total energies with and without a core hole, corrected on a surface for the hole's periodic images. Each functional takes the same structure, which r²SCAN+rVV10 in our DFT code relaxed, mostly from a learned potential's proposal. Each element's binding energies are tied to one measured line, so the functionals' agreement on their size shows little, and it's their changes between members that test them. The runs have a frozen core, and on our test molecules r²SCAN's 2p shifts of Al, Si, P and S were on average 6 to 7% larger than all-electron PySCF's, by up to 0.6 eV, and some metals' were off by as large a share or more. A small shift whose initial- and final-state parts nearly cancel can be off by a larger one. A member with unlike atoms of an element gives the sort that its note names. Unless the quantity names an element, that atom can be of another element from one member to the next, as the one that binds comes first. Outside metals each face has its own zero, its vacuum level, so a change of binding energy between faces includes that of their potentials, and spectra wouldn't show it as it stands. Members can differ in their site and coverage, and their own records have the known errors."], "members": [{"member": "NF3", "note": "2p3/2 of surface Ti bonded to 3 N, and to F of the species; its sort is unchecked against measurements", "r²SCAN": 1.01, "RPBE": 0.85, "PBEsol": 0.79}, {"member": "ClF3", "note": "2p3/2 of surface Ti bonded to 3 N, and to 2 F of the species; its sort is unchecked against measurements", "r²SCAN": 1.45, "RPBE": 1.25, "PBEsol": 1.19}], "agreement": {"margin": 0.1, "all methods": {"on_each_member's_sign": {"agree": 2, "disagree": 0}, "on_each_pair's_order": {"agree": 1, "disagree": 0}}, "RPBE against r²SCAN": {"on_each_member's_sign": {"agree": 2, "disagree": 0}, "on_each_pair's_order": {"agree": 1, "disagree": 0}, "mean_difference": -0.18, "mean_absolute_difference_as_percent_of_the_mean_size": 14.6, "mean_absolute_difference_in_changes_between_members_as_percent_of_their_mean_size": 9.1}, "PBEsol against r²SCAN": {"on_each_member's_sign": {"agree": 2, "disagree": 0}, "on_each_pair's_order": {"agree": 1, "disagree": 0}, "mean_difference": -0.24, "mean_absolute_difference_as_percent_of_the_mean_size": 19.5, "mean_absolute_difference_in_changes_between_members_as_percent_of_their_mean_size": 9.1}}}]}